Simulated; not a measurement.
{"formula": "RuSeS", "space_group": "P2_13", "property": "electronic permittivity and Born charges", "method": {"name": "HSE06 perturbation theory, with the ions held, on the structure from r²SCAN", "program": "dft", "known_error": "In our tests of HSE06 on 19 crystals without moments, the electronic permittivity was typically 2% from the measured one, and at worst 35% too low."}, "notes": ["The indices and the reflectance, at normal incidence, hold well below the gap and above the vibrations, and the polarisability is by Clausius and Mossotti's relation.", "Tensors have x along a and y in the plane of a and b, and a Born tensor is that of the atom at its site's listed position, with a row for each direction of the field.", "The structure's stability wasn't tested in HSE06."], "caution": "Some of these results are doubtful; see the notes after them.", "values": {"electronic_permittivity": 12.6, "refractive_index": 3.56, "principal_refractive_indices": [3.557, 3.557, 3.557], "birefringence": 0.0, "reflectance_below_the_gap": 0.315, "electronic_polarisability_Å3_per_formula_unit": 9.28, "electronic_permittivity_tensor": [[12.6, 0, 0], [0, 12.6, 0], [0, 0, 12.6]], "born_charges_e": [{"site": "Ru", "mean": -3.38, "tensor": [[-3.38, -0.62, -0.17], [-0.17, -3.38, -0.62], [-0.62, -0.17, -3.38]]}, {"site": "Se", "mean": 1.92, "tensor": [[1.92, 0.3, 0.29], [0.29, 1.92, 0.3], [0.3, 0.29, 1.92]]}, {"site": "S", "mean": 1.46, "tensor": [[1.46, 0.39, 0.13], [0.13, 1.46, 0.39], [0.39, 0.13, 1.46]]}]}, "structure": {"cell": {"a": 5.804}, "sites": [["Ru", "4a", 0.008, 0.008, 0.008], ["Se", "4a", 0.3821, 0.3821, 0.3821], ["S", "4a", 0.6151, 0.6151, 0.6151]], "relaxed_in": "r²SCAN", "starting_structure": "a calculated one from the Materials Project"}, "ground_state": {"method": "r²SCAN", "program": "dft", "energy_above_hull_meV_per_atom": 18, "magnetic_order": "none"}, "notes_on_the_results": {"notes": ["Where the gap without exact exchange is narrow or closed, as it is here, HSE06's electronic permittivity can be far off.", "The remaining notes are on the crystal's structure and ground state.", "At its size, the gap in r²SCAN is typically 20 to 40% too narrow, by our tests, and can be under half the real one."]}, "run_times": {"this_property": ["HSE06 single point (12 atoms, 54 k-points): 23 s on 16 vCPUs (AMD EPYC).", "HSE06 DFPT permittivity and Born charges with their ground state (12 atoms, 54 k-points, further k-points of its own for the field's response): 70 s on 32 vCPUs (Intel Xeon).", "Together these used 43 vCPU-minutes."]}}